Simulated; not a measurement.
{"material": "amorphous Ta₅₉Bi₄₁ oxide", "nominal_atomic_percent": {"Bi": 13.27, "O": 67.64, "Ta": 19.09}, "how_its_cells_were_made": "The learned potential PET-MAD-S 1.6 cooled 6 melts of about 99 atoms (starting temperature 4200 to 4400 K) at 92 to 97 K/ps, with its pressure corrected to DFT's, to 45% of their starting temperature, and then to 300 K in a few ps. VASP, in r²SCAN+rVV10 without spin, then relaxed each glass's atoms and volume at 0 K. Springs kept the hot anions from pairing. So fast a quench leaves more disorder than a real glass has, and the composition may really crystallise or unmix.", "cell": "Number 4 of 6. One cell's values scatter about the glass's.", "atoms_in_the_cell": {"Bi": 13, "O": 67, "Ta": 19}, "structure": {"method": "A learned potential's quench, last relaxed in r²SCAN+rVV10 by our DFT code.", "cubic_cell_side_angstrom": 11.248, "positions_angstrom": {"Bi": [[6.42, 6.05, 9.53], [0.02, 2.25, 3.04], [1.48, 5.24, 1.63], [10.7, 9.09, 7.24], [1.26, 10.41, 4.53], [6.52, 1.99, 10.55], [7.04, 9.93, 9.17], [9.68, 5.24, 7.69], [2.11, 6.99, 9.09], [4.65, 5.12, 5.23], [1.72, 3.53, 6.82], [3.36, 2.25, 3.47], [9.84, 6.98, 10.77]], "O": [[0.36, 1.81, 7.33], [3.86, 9.57, 5.26], [0.72, 7.31, 0.55], [10.64, 5.6, 3.74], [11.21, 0.98, 9.93], [5.58, 3.04, 1.48], [3.31, 1.22, 10.55], [5.34, 3.76, 10.01], [11.08, 9.04, 9.7], [2.6, 5.56, 5.64], [10.76, 0.15, 3.32], [1.78, 6.63, 3.18], [8.38, 1.52, 3.99], [3.91, 3.03, 5.5], [7.96, 3.32, 0.51], [6.02, 6.14, 0.37], [4.07, 10.09, 8.96], [2.07, 4.9, 8.52], [3.0, 8.81, 11.17], [8.54, 5.22, 9.88], [1.77, 1.28, 4.46], [3.25, 7.73, 7.49], [7.28, 7.97, 9.73], [1.69, 1.59, 1.74], [0.1, 5.0, 6.26], [1.83, 3.78, 3.36], [10.8, 2.49, 0.62], [8.86, 2.06, 6.77], [9.68, 10.94, 8.39], [5.84, 9.22, 6.91], [5.94, 1.24, 8.53], [5.5, 11.1, 3.52], [10.81, 6.57, 8.83], [6.33, 8.7, 4.43], [10.42, 10.6, 5.71], [7.91, 10.3, 2.73], [7.82, 6.82, 4.5], [1.68, 10.81, 11.12], [8.67, 8.04, 7.05], [1.69, 10.05, 7.12], [3.61, 2.9, 8.22], [7.68, 10.48, 5.52], [9.38, 8.92, 3.95], [6.39, 8.73, 1.72], [4.23, 0.26, 6.6], [8.65, 2.05, 9.69], [3.52, 4.68, 0.63], [6.24, 6.44, 6.84], [8.5, 10.32, 10.73], [1.84, 3.32, 10.54], [3.95, 5.99, 9.65], [7.12, 1.03, 1.51], [6.27, 3.43, 6.81], [10.79, 9.95, 0.94], [7.05, 4.84, 2.54], [1.81, 9.4, 2.61], [8.69, 6.9, 2.12], [10.42, 3.56, 8.93], [5.81, 10.6, 10.9], [6.32, 2.98, 3.99], [6.24, 1.17, 5.78], [0.57, 7.84, 5.54], [4.21, 10.86, 1.42], [10.48, 5.09, 0.33], [9.16, 3.62, 2.67], [4.4, 5.4, 3.12], [8.39, 4.35, 5.11]], "Ta": [[7.53, 2.71, 5.54], [7.07, 7.86, 6.12], [0.96, 6.22, 4.83], [6.11, 10.6, 1.71], [10.01, 1.6, 8.2], [9.58, 3.59, 10.79], [5.29, 4.92, 1.55], [7.78, 8.31, 3.06], [5.67, 10.57, 5.31], [9.11, 10.84, 4.29], [8.78, 5.38, 3.43], [10.31, 10.53, 10.44], [1.3, 9.08, 0.92], [3.46, 9.57, 7.15], [3.73, 10.58, 10.79], [1.42, 1.59, 11.14], [3.48, 4.15, 9.84], [4.96, 1.97, 7.18], [7.41, 2.72, 2.44]]}}, "density": {"method": "The volume that VASP's r²SCAN+rVV10 gave after the learned potential's quench.", "known_error": "It was 4% from the measured density (root mean square) in 45 oxide glasses and dense films.", "g_per_cm3": 8.43}, "thermal_conductivity": {"method": "Calculated by the harmonic theory of Allen and Feldman, in r²SCAN+rVV10 without spin, by our plane-wave PAW DFT code. That relaxed the cell's atoms again at its volume, to 0.003 eV/Å, and found its force constants by perturbation theory, at 500 eV and Γ. They were interpolated to 4×4×4 wavevectors, with the long-ranged forces of the Born charges. A mode's diffusivity sums its couplings to the others by the heat flux, and we gave that sum's delta function a Gaussian's standard deviation of 0.99 meV, which is four spacings of the lower half of the modes. The modes have Bose–Einstein statistics, and the structure is frozen at every temperature. Anharmonicity, the long free paths of sound waves, any electrons' heat and a film's interfaces are left out.", "known_error": "It usually reads low, and it failed its check on films. For about 55 bulk oxide glasses at room temperature, it gave a median 0.8 of the measured value, and 0.65 to 1.1 for eight in ten. About a quarter of those were measured as diffusivities, which we multiplied by our own heat capacities. For 19 oxide and nitride films the median was 0.8 too, but that range was 0.5 to 1.6, and it predicted the changes between one laboratory's films no better than assuming none. In–Zn and In–Ga–Zn oxides read 0.45 to 0.75, and no oxide of Hf or Zr could be checked. Other temperatures are nearly unchecked, and the cold values can be much lower still, as Si₃N₄'s was at 100 K.", "at_300_k_w_per_m_k": 0.632, "along_x_y_and_z_at_300_k_w_per_m_k": [0.627, 0.612, 0.656], "by_temperature_w_per_m_k": {"100 K": 0.335, "150 K": 0.444, "200 K": 0.526, "250 K": 0.587, "300 K": 0.632, "400 K": 0.689, "500 K": 0.722, "600 K": 0.742}}, "dielectric_response": {"method": "Perturbation theory in r²SCAN+rVV10 by our DFT code, on a shifted 2×2×2 mesh, with the ions' part from the harmonic modes at Γ. One soft mode can dominate that part in a cell.", "known_error": "These weren't themselves checked against measurements. In 356 oxide cells both constants were a median 2% above those of a method in VASP, whose static constant erred by about 25% against measured oxides. That one was 1.6 to 1.8 times too high for five of nine films with much La or Zr, and only 0.4 to 0.6 of the four highest measured constants, those of Nb₂O₅, SrTa₂O₆, LaLuO₃ and a bismuth borate.", "electronic_dielectric_constant": 4.86, "static_dielectric_constant": 26.5, "mean_born_charges_e": {"Bi": 4.41, "O": -2.56, "Ta": 6.02}}, "run_times": ["r²SCAN+rVV10 relaxation, perturbation theory with a field and Allen–Feldman sums in our DFT code (99 atoms): 679 s on 16 vCPUs (AMD EPYC)."]}